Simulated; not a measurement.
{"series": "Exchange of hydroxide, oxide or water for H₄SiO₄, to give M(VI) with 2 × silicate, at a net charge of 0", "what_changes": "the element M", "about": "These values are gathered from the members' own records, and the series may have further members that aren't given here. A pair of members is compared in the methods that have both. The methods disagree on it if two put it in opposite orders, each by more than any stated margin, and it's otherwise too close to tell if one is within that margin. Signs are counted likewise. A percentage is null where the mean size is within the margin. Agreement between methods doesn't show that they're right.", "quantities": [{"quantity": "log₁₀ K of exchange, with 12 outer waters", "methods_and_checks": ["Single points in def2-TZVPD and SMD water, with any CCSD(T) in a local approximation (DLPNO) and near its basis limit, on B3LYP-D4's structures and vibrations of the lowest forms that a learned potential proposed, at 25 °C. Any CCSD(T) has ωB97M-V's outer waters. All methods share their arrangements, which scatter by about 6 kJ/mol a solute, so small differences between members may be chance. We found too few measured constants of this sort to check it. As a rough guide, this is the check of our binding constants. Against 553 binding constants that were measured, or follow from measured constants, ωB97M-V's values with 12 outer waters were 2.5 powers of ten off on average (50% of their mean size), with a mean error of +1.8."], "members": [{"member": "Mo", "note": "[MoO₂(H₃SiO₄)(OH)(H₂O)₂] + H₄SiO₄ ⇌ [MoO₂(H₃SiO₄)₂(H₂O)₂] + H₂O.", "ωB97M-V": -0.3, "PBE0-D3(BJ)": 1.1, "r²SCAN-D4": -0.6}, {"member": "W", "note": "[WO₂(H₃SiO₄)(OH)(H₂O)₂] + H₄SiO₄ ⇌ [WO₂(H₃SiO₄)₂(H₂O)₂] + H₂O.", "ωB97M-V": 0.9, "PBE0-D3(BJ)": -0.1, "r²SCAN-D4": -1.1}], "agreement": {"margin": 0.5, "all methods": {"on_each_member's_sign": {"agree": 0, "disagree": 2}, "on_each_pair's_order": {"agree": 0, "disagree": 1}}, "PBE0-D3(BJ) against ωB97M-V": {"on_each_member's_sign": {"agree": 0, "disagree": 0, "too_close_to_tell": 2}, "on_each_pair's_order": {"agree": 0, "disagree": 1}, "mean_difference": 0.2, "mean_absolute_difference_as_percent_of_the_mean_size": 200.0, "mean_absolute_difference_in_changes_between_members_as_percent_of_their_mean_size": 200.0}, "r²SCAN-D4 against ωB97M-V": {"on_each_member's_sign": {"agree": 0, "disagree": 1, "too_close_to_tell": 1}, "on_each_pair's_order": {"agree": 0, "disagree": 0, "too_close_to_tell": 1}, "mean_difference": -1.15, "mean_absolute_difference_as_percent_of_the_mean_size": 191.7, "mean_absolute_difference_in_changes_between_members_as_percent_of_their_mean_size": 141.7}}}, {"quantity": "log₁₀ K of exchange, with no outer waters", "methods_and_checks": ["Single points in def2-TZVPD and SMD water, with any CCSD(T) in a local approximation (DLPNO) and near its basis limit, on B3LYP-D4's structures and vibrations of the lowest forms that a learned potential proposed, at 25 °C. Each species' form was chosen by ωB97M-V, allowing for outer waters, and so needn't be its lowest without them, or in another method. We found too few measured constants of this sort to check it. As a rough guide, this is the check of our binding constants. Against 553 binding constants that were measured, or follow from measured constants, ωB97M-V's values with no outer waters were 9.3 powers of ten off on average (185% of their mean size), with a mean error of +9.3."], "members": [{"member": "Mo", "note": "[MoO₂(H₃SiO₄)(OH)(H₂O)₂] + H₄SiO₄ ⇌ [MoO₂(H₃SiO₄)₂(H₂O)₂] + H₂O.", "ωB97M-V": -0.3, "PBE0-D3(BJ)": -0.1, "r²SCAN-D4": -0.6, "LC-ωPBE-D3(BJ)": 0.1}, {"member": "W", "note": "[WO₂(H₃SiO₄)(OH)(H₂O)₂] + H₄SiO₄ ⇌ [WO₂(H₃SiO₄)₂(H₂O)₂] + H₂O.", "ωB97M-V": 0.3, "PBE0-D3(BJ)": 0.6, "r²SCAN-D4": 0.2, "LC-ωPBE-D3(BJ)": 0.7}], "agreement": {"margin": 0.5, "all methods": {"on_each_member's_sign": {"agree": 0, "disagree": 0, "too_close_to_tell": 2}, "on_each_pair's_order": {"agree": 1, "disagree": 0}}, "PBE0-D3(BJ) against ωB97M-V": {"on_each_member's_sign": {"agree": 0, "disagree": 0, "too_close_to_tell": 2}, "on_each_pair's_order": {"agree": 1, "disagree": 0}, "mean_difference": 0.25, "mean_absolute_difference_as_percent_of_the_mean_size": null, "mean_absolute_difference_in_changes_between_members_as_percent_of_their_mean_size": 16.7}, "r²SCAN-D4 against ωB97M-V": {"on_each_member's_sign": {"agree": 0, "disagree": 0, "too_close_to_tell": 2}, "on_each_pair's_order": {"agree": 1, "disagree": 0}, "mean_difference": -0.2, "mean_absolute_difference_as_percent_of_the_mean_size": null, "mean_absolute_difference_in_changes_between_members_as_percent_of_their_mean_size": 33.3}, "LC-ωPBE-D3(BJ) against ωB97M-V": {"on_each_member's_sign": {"agree": 0, "disagree": 0, "too_close_to_tell": 2}, "on_each_pair's_order": {"agree": 1, "disagree": 0}, "mean_difference": 0.4, "mean_absolute_difference_as_percent_of_the_mean_size": null, "mean_absolute_difference_in_changes_between_members_as_percent_of_their_mean_size": 0.0}}}, {"quantity": "the product's shortest bond from the centre to that ligand, in Å", "methods_and_checks": ["B3LYP-D4 in C-PCM water, with no outer waters. Each species' form was chosen by ωB97M-V, allowing for outer waters, and so needn't be its lowest without them, or in another method."], "members": [{"member": "Mo", "note": "In [MoO₂(H₃SiO₄)₂(H₂O)₂].", "B3LYP-D4": 1.931}, {"member": "W", "note": "In [WO₂(H₃SiO₄)₂(H₂O)₂].", "B3LYP-D4": 1.937}]}]}